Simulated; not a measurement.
{"formula": "C10H10CoI", "space_group": "Cmcm", "property": "band gap under pressure", "method": {"name": "r²SCAN+rVV10, from cells of slightly less and more volume with the shape and atoms relaxed, at 0 K", "program": "dft", "known_error": "In our tests of r²SCAN on nine mostly stiff crystals without moments, the gap's dE/d ln V was on average 1.0 eV from the measured one and its dE/dP 7 meV per GPa, though a soft crystal's error per GPa can be many times that."}, "notes": ["Its molecules, chains or layers are only weakly bound to one another, so the modulus, and any slope per GPa, is rough.", "The slopes leave out spin–orbit coupling, which can change them.", "The remaining notes are on the crystal's structure and ground state.", "With spin–orbit coupling a gap in r²SCAN+rVV10 is usually too narrow, so it needn't be nearer the real one than the gap without."], "caution": "Some of these results are doubtful; see the notes after them.", "structure": {"cell": {"a": 11.274, "b": 9.382, "c": 8.923}, "sites": [["Co", "4c", 0, 0.2074, 0.25], ["C", "8g", 0.144, 0.0791, 0.25], ["C", "16h", 0.1418, 0.3133, 0.1701], ["C", "16h", 0.1433, 0.1688, 0.1208], ["H", "8g", 0.1365, 0.9639, 0.25], ["H", "16h", 0.1327, 0.4063, 0.0997], ["H", "16h", 0.136, 0.1363, 0.005], ["I", "4c", 0, 0.6889, 0.25]], "relaxed_in": "r²SCAN+rVV10", "starting_structure": "a measured one from the Crystallography Open Database"}, "values": {"gap_slope_with_pressure_meV_per_GPa": -10.5, "gap_slope_with_log_volume_eV": 0.11, "least_direct_gap_slope_with_log_volume_eV": 0.11, "hydrostatic_bulk_modulus_GPa": 11.0}, "ground_state": {"method": "r²SCAN+rVV10", "program": "dft", "energy_above_hull_meV_per_atom": 163, "band_gap_eV": 1.82, "band_gap_with_spin_orbit_eV": 1.57, "magnetic_order": "none"}, "notes_on_the_results": {"notes": ["With 2% less and more volume (steps of 0.02 in ln V), and the shape and atoms relaxed, the pressure changes by +0.23 and −0.20 GPa, which is a bulk modulus of 11.0 GPa. Each 1% of volume changes a by 0.32%, b by 0.26% and c by 0.42%.", "The r²SCAN+rVV10 gap changes by −3 meV when squeezed and by +2 meV when stretched, so dE/d ln V is 0.11 eV and dE/dP is −10.5 meV per GPa.", "The gap stays direct, so the least direct gap has nearly the same slope.", "A slope of under 1 eV in the volume is within the method's error, so even its sign is unsure.", "The remaining notes are on the crystal's structure and ground state.", "In our tests on crystals of molecules, so narrow a gap in r²SCAN+rVV10 was typically 40 to 50% narrower than HSE06's."]}, "run_times": {"this_property": ["r²SCAN+rVV10 relaxation in a fixed cell, 6 runs (44 atoms, 96 k-points): from 13 s (1 step) to 54 s (7 steps) on 16 vCPUs (Intel Xeon), summing to 3.4 min.", "r²SCAN+rVV10 single point with band energies, 3 runs (44 atoms): from 11 s (36 k-points, bands at 24 k-points) to 15 s (3×3×3 k-mesh, bands at 26 k-points) on 16 vCPUs (Intel Xeon), summing to 37 s.", "Together these used 64 vCPU-minutes."]}}